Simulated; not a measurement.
{"formula": "LaCuOSe", "space_group": "P4/nmm", "property": "relaxed structure and ground state", "method": {"name": "revPBE", "program": "dft", "in_general": "The crystal is relaxed with density functional theory in a plane-wave PAW code, using revPBE, a GGA functional, with spin. DFT starts from a learned potential's guess (PET-MAD or PET-OMat) where that lies near the starting structure, and from the starting structure too where the guess goes far. A few collinear magnetic orders are tried wherever a moment survives, and the relaxation keeps the starting symmetry unless such an order lowers it. All this is at 0 K, for perfectly ordered crystals, without zero-point energy, spin–orbit coupling, a Hubbard U or long-range dispersion forces."}, "structure": {"origin_choice": 2, "cell": {"a": 4.103, "c": 8.958}, "sites": [["La", "2c", 0.25, 0.25, 0.3618], ["Cu", "2a", 0.75, 0.25, 0], ["O", "2b", 0.75, 0.25, 0.5], ["Se", "2c", 0.25, 0.25, 0.8318]], "relaxed_in": "revPBE", "starting_structure": "a measured one from the Crystallography Open Database", "before_relaxation": {"space_group": "P4/nmm", "origin_choice": 2, "cell": {"a": 4.067, "c": 8.798}, "sites": [["La", "2c", 0.25, 0.25, 0.3602], ["Cu", "2a", 0.75, 0.25, 0], ["O", "2b", 0.75, 0.25, 0.5], ["Se", "2c", 0.25, 0.25, 0.8302]]}}, "values": {"volume_Å3_per_atom": 18.86, "density_g_per_cm3": 6.55, "formation_energy_eV_per_atom": -1.918, "band_gap_eV": 1.45, "least_direct_gap_eV": 1.45, "magnetic_order": "none"}, "measured": ["Measured at an unlisted temperature: a = 4.067 Å and c = 8.798 Å (Ueda and Hosono, Thin Solid Films 411, 115, 2002; COD 1532344). The relaxed volume is 3.6% larger. In the measured cell, the relaxed fractional coordinates put every atom within 0.02 Å of its measured place."], "notes_on_the_results": {"notes": ["Relaxed LaCuOSe: space group P4/nmm, 8 atoms in the primitive cell, 18.86 Å³ per atom, 6.55 g/cm³", "Neighbours: La has 4 O at 2.40 Å and 4 Se at 3.38 Å. Cu has 4 Se at 2.55 Å and 4 Cu at 2.90 Å [CuSe₄ tetrahedron]. O has 4 La at 2.40 Å. Se has 4 Cu at 2.55 Å and 4 La at 3.38 Å. The shortest La–La distance is 3.81 Å and La–Cu 3.84 Å.", "Formation energy: −1.918 eV per atom, from double hcp La (space group P6_3/mmc), fcc Cu (space group Fm-3m), O₂ molecules and trigonal Se (space group P3_121).", "Magnetism: no moments survive from a start with parallel spins.", "Band gap (revPBE): 1.45 eV, direct, at Γ."]}, "run_times": {"this_calculation": ["revPBE single point, 2 runs (8 atoms): 6 s (64 k-points, spin-polarised) and 14 s (294 k-points) on 4 vCPUs.", "revPBE relaxation (8 atoms, 64 k-points, 6 steps): 12 s on 4 vCPUs (AMD EPYC).", "revPBE single point with band energies, 2 runs (8 atoms, 64 k-points): 7 s (bands at 63 k-points) and 8 s (bands at 3 k-points) on 4 vCPUs.", "Together these used 3.1 vCPU-minutes."]}}